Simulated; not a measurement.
{"formula": "PdInF6", "space_group": "P-1", "property": "magnetic ground state among collinear orders", "method": {"name": "r²SCAN", "program": "dft", "known_error": "On insulators without a U in our tests, it told rightly whether a magnet has a net moment or is an antiferromagnet in 124 of 135, missed measured ordered moments by 0.4 μB on average, and gave an order to 9 of 22 that really have none. Its competing phases and elements may have used one too. Put on one zero, their energies agreed within 0.13 meV per atom in nine of ten, but about one magnetic run in fifty ended in another state."}, "notes": ["The moments are spins alone, and a site's is that within a sphere whose radius is about 0.4 of its atom's shortest bond.", "A label such as F3 counts that element's sites, in the structure's order."], "caution": "Some of these results are doubtful; see the notes after them.", "structure": {"cell": {"a": 5.029, "b": 5.09, "c": 5.563, "alpha": 89.71, "beta": 63.46, "gamma": 61.86}, "sites": [["Pd", "1a", 0, 0, 0], ["In", "1g", 0, 0.5, 0.5], ["F", "2i", 0.1456, 0.0948, 0.2445], ["F", "2i", 0.1605, 0.236, 0.7566], ["F", "2i", 0.4917, 0.4103, 0.2561]], "relaxed_in": "r²SCAN", "starting_structure": "a calculated one from the Alexandria database"}, "values": {"magnetic_order": "antiferromagnetic", "kind_of_order_is_decided_in_this_method": true, "net_moment_μB_per_formula_unit": 0.0, "site_moments_μB": {"Pd": [0.63, -0.63], "F3": [0.1, -0.1]}, "list_of_orders": [{"order": "the ground state's order (spins opposed in all of the Pd–Pd pairs at 5.03 Å, none at 5.09 Å, none at 5.56 Å and all at 5.59 Å)", "energy_meV_per_magnetic_atom": -1.0}, {"order": "spins opposed in none of the Pd–Pd pairs at 5.03 Å, all at 5.09 Å, all at 5.56 Å and all at 5.59 Å", "energy_meV_per_magnetic_atom": -0.9}, {"order": "spins opposed in none of the Pd–Pd pairs at 5.03 Å, none at 5.09 Å, all at 5.56 Å and all at 5.59 Å", "energy_meV_per_magnetic_atom": -0.8}, {"order": "spins opposed in all of the Pd–Pd pairs at 5.03 Å, all at 5.09 Å, none at 5.56 Å and all at 5.59 Å", "energy_meV_per_magnetic_atom": -0.5}, {"order": "parallel spins", "energy_meV_per_magnetic_atom": 0}]}, "ground_state": {"method": "r²SCAN", "program": "dft", "energy_above_hull_meV_per_atom": 50}, "notes_on_the_results": {"notes": ["By their coarse meshes of k-points, the list's energies can be several meV off.", "Spins are opposed in all of the Pd–Pd pairs at 5.03 Å and in none at 5.09 Å. The spins form alternating (100) layers, 3.8 Å apart.", "This is the lowest state found from nine collinear starts. The list's distances and energies, per Pd, are from rougher runs with fewer k-points, on the structure relaxed from parallel spins. With the full k-points, and relaxed only where that promised a gain, this state lies 1.0 meV per Pd below parallel spins. Relaxing this order promised next to no gain, so its structure is the one to which the parallel start relaxed. The list leaves out further states, from −0.4 up.", "Without a U, the gap in r²SCAN of a compound with moments on an open d shell can be several times too narrow."]}}